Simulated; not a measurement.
{"formula": "Sr3Cu3(PO4)4", "space_group": "C2/c", "property": "band gap and magnetic moments under pressure", "method": {"name": "r²SCAN, from cells of slightly less and more volume with the shape and atoms relaxed, at 0 K", "program": "dft", "known_error": "In our tests of r²SCAN on nine mostly stiff crystals without moments, the gap's dE/d ln V was on average 1.0 eV from the measured one and its dE/dP 7 meV per GPa, though a soft crystal's error per GPa can be many times that, and those tests say nothing of a magnet's slopes."}, "notes": ["The remaining notes are on the crystal's structure and ground state.", "r²SCAN can choose the wrong magnetic order, or give one to a crystal that really has none."], "caution": "Some of these results are doubtful; see the notes after them.", "values": {"gap_slope_with_pressure_meV_per_GPa": 8.6, "gap_slope_with_log_volume_eV": -0.61, "least_direct_gap_slope_with_log_volume_eV": -0.61, "log_moment_slope_with_log_volume": 0.08, "hydrostatic_bulk_modulus_GPa": 71.2}, "structure": {"cell": {"a": 18.144, "b": 4.923, "c": 17.304, "beta": 117.23}, "sites": [["Sr", "4e", 0, 0.215, 0.25], ["Sr", "8f", 0.1518, 0.1922, 0.138], ["Cu", "4c", 0.25, 0.25, 0], ["Cu", "8f", 0.1014, 0.2393, 0.4701], ["P", "8f", 0.018, 0.2991, 0.6009], ["P", "8f", 0.2198, 0.2436, 0.3808], ["O", "8f", 0.0067, 0.3903, 0.1133], ["O", "8f", 0.0485, 0.1504, 0.6872], ["O", "8f", 0.063, 0.1889, 0.9702], ["O", "8f", 0.0913, 0.2877, 0.5768], ["O", "8f", 0.1351, 0.2897, 0.3783], ["O", "8f", 0.2146, 0.0726, 0.5443], ["O", "8f", 0.2189, 0.3232, 0.296], ["O", "8f", 0.2486, 0.0542, 0.9043]], "relaxed_in": "r²SCAN", "starting_structure": "a calculated one from the Materials Project"}, "ground_state": {"method": "r²SCAN", "program": "dft", "energy_above_hull_meV_per_atom": 6, "band_gap_eV": 1.09, "magnetic_order": "antiferromagnetic"}, "notes_on_the_results": {"notes": ["With 2% less and more volume (steps of 0.02 in ln V), and the shape and atoms relaxed, in the same magnetic order, the pressure changes by +1.48 and −1.37 GPa, which is a bulk modulus of 71.2 GPa. Each 1% of volume changes a by 0.19%, b by 0.49% and c by 0.25%, and the angles too.", "The r²SCAN gap changes by +13 meV when squeezed and by −12 meV when stretched, so dE/d ln V is −0.61 eV and dE/dP is 8.6 meV per GPa.", "The gap stays direct, so the least direct gap has nearly the same slope.", "The integral of the spin density's size, which is 0.12 μB per atom, changes by −0.18% when squeezed and by +0.12% when stretched, so d ln m/d ln V is 0.08.", "Its elastic constants didn't settle whether the structure is mechanically stable, and these results are for it with its symmetry kept.", "A slope of under 1 eV in the volume is within the method's error, so even its sign is unsure.", "The remaining notes are on the crystal's structure and ground state.", "Without a U, the gap in r²SCAN of a compound with moments on an open d shell can be several times too narrow."]}, "run_times": {"this_property": ["r²SCAN relaxation in a fixed cell, 7 runs (104 atoms, 32 k-points, spin-polarised): from 2.6 min (4 steps) to 4.5 min (6 steps) on 16 vCPUs (AMD EPYC), summing to 25 min.", "r²SCAN single point with band energies, 3 runs (104 atoms, 32 k-points, bands at 32 k-points, spin-polarised): 2.4 to 3.8 min each on 16 vCPUs (AMD EPYC), summing to 8.6 min.", "Together these used 8.9 vCPU-hours."]}}